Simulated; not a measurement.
{"formula": "Sc4MgPdZn2", "space_group": "R-3m", "property": "Bader charges", "method": {"name": "r²SCAN, with Bader's analysis of the density", "program": "our DFT code", "known_error": "In our tests on over 100 crystals, our DFT code's and VASP's mean charges of an element differed by 0.01 e in the median, and by about 0.3 e at most, in perchlorates, where our DFT code's match a calculation with all the electrons."}, "notes": ["Sites are numbered by element in the order of the structure's list, and are given only where an element's atoms differ by 0.05 e or more.", "A Bader charge is not an oxidation state: in a salt it's usually smaller, and in an alloy it also counts how the atoms share the space.", "Our own script averages the atoms' charges, and gives any maximum of the density on a bond between two like atoms of a non-metal or metalloid to those atoms.", "Electrons between the atoms, as in an electride, count as an atom's unless the density has a maximum there."], "structure": {"cell": {"a": 4.782, "c": 23.386}, "sites": [["Sc", "6c", 0, 0, 0.1307], ["Sc", "6c", 0, 0, 0.3834], ["Mg", "3a", 0, 0, 0], ["Pd", "3b", 0, 0, 0.5], ["Zn", "6c", 0, 0, 0.2591]], "relaxed_in": "r²SCAN", "starting_structure": "a calculated one from the Alexandria database"}, "values": {"mean_charges_e": {"Sc": 1.4, "Mg": 1.11, "Pd": -2.16, "Zn": -2.27}, "charges_of_unlike_sites_e": {"Sc1": 1.45, "Sc2": 1.35}, "mean_basin_volumes_Å3": {"Sc": 12.9, "Mg": 9.3, "Pd": 29.6, "Zn": 31.9}}, "ground_state": {"method": "r²SCAN", "program": "our DFT code", "energy_above_hull_meV_per_atom": 21, "magnetic_order": "none"}, "run_times": {"this_property": ["Our DFT code, r²SCAN single point with Bader charges (8 atoms, 784 k-points): 23 s on 4 vCPUs (AMD EPYC)."]}}